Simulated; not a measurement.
{"formula": "Ti2VIr", "space_group": "P4/mmm", "property": "magnetic ground state among collinear orders", "method": {"name": "r²SCAN", "program": "dft", "known_error": "On metals of V to Ni other than oxides and halides in our tests, it told rightly whether a magnet has a net moment or is an antiferromagnet in 82 of 96, made strong magnets' net moments 14% too large on average, and gave moments to 13 of 22 that have no magnetic order. Its competing phases and elements may have used any of our builds. Put on one zero, their energies agreed within 0.13 meV per atom in nine of ten, but about one magnetic run in fifty ended in another state."}, "notes": ["The moments are spins alone, and a site's is that within a sphere whose radius is about 0.4 of its atom's shortest bond.", "The values with spin–orbit coupling rest on a further run, with no atom moved and the spins started along c. All the others leave it out.", "Plain r²SCAN's moments in the antiferromagnetic metals that we tested were about right where the measured ones are large, but 1 to 2 μB too high where those are about 2 μB or less. Plain r²SCAN also gives moments, small or large, to many metals that have no magnetic order."], "caution": "Some of these results are doubtful; see the notes after them.", "values": {"magnetic_order": "antiferromagnetic", "kind_of_order_is_decided_in_this_method": true, "net_moment_μB_per_formula_unit": 0.0, "site_moments_μB": {"V": [1.49, -1.49]}, "with_spin_orbit": {"sizes_of_spin_moments_μB": {"V": 1.49}}, "without_it_on_the_same_k_points": {"sizes_of_spin_moments_μB": {"V": 1.5}}, "list_of_orders": [{"order": "the ground state's order (spins opposed in all of the V–V pairs at 3.06 Å and none at 6.35 Å)", "energy_meV_per_magnetic_atom": -94}, {"order": "spins opposed in half of the V–V pairs at 3.06 Å and all at 6.35 Å", "energy_meV_per_magnetic_atom": -92}, {"order": "spins opposed in all of the V–V pairs at 3.06 Å and half at 6.35 Å", "energy_meV_per_magnetic_atom": -88}, {"order": "spins opposed in half of the V–V pairs at 3.06 Å and half at 6.35 Å", "energy_meV_per_magnetic_atom": -84}, {"order": "parallel spins (0.6 μB on V)", "energy_meV_per_magnetic_atom": 0}]}, "structure": {"cell": {"a": 3.077, "c": 6.347}, "sites": [["Ti", "2g", 0, 0, 0.2518], ["V", "1c", 0.5, 0.5, 0], ["Ir", "1d", 0.5, 0.5, 0.5]], "relaxed_in": "r²SCAN", "starting_structure": "a calculated one from the Alexandria database"}, "ground_state": {"method": "r²SCAN", "program": "dft", "energy_above_hull_meV_per_atom": 80}, "notes_on_the_results": {"notes": ["By their coarse meshes of k-points, the list's energies can be several meV off.", "The crystal lies 80 meV per atom above another structure of this formula, one from the Materials Project in space group Fm-3m.", "Spins are opposed in all of the V–V pairs at 3.08 Å and in none at 4.35 Å. The spins form alternating (110) layers, 2.2 Å apart.", "This is the lowest state found from 12 collinear starts. The list's distances and energies, per V, are from rougher runs with fewer k-points, on the structure relaxed from parallel spins. With the two compared states relaxed and with the full k-points, this state lies 112 meV per V below parallel spins. The list leaves out further states, from −79 up."]}}